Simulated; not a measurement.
{"what": "The least recoil energy that knocks H₂O off a surface, as in sputtering and in the ion step of plasma atomic layer etching", "surface": "bare amorphous HfO₂, then modified (added HCl: 9 in the cell, or 7.5 per nm²)", "kick": "It's given to the group H₂O, led by its O, along the outward normal. All its atoms get the same velocity, whereas a real collision usually hits one. Of a recoil of the O alone, only 89% would be the motion of the group as a whole, so its threshold could be quite different.", "series": "Other records change the material, its ending, the modifier, its coverage, the kicked atoms or the angle.", "method": "Born–Oppenheimer molecular dynamics in plane-wave PAW DFT, with r²SCAN in VASP, a cutoff of 400 eV and no dipole correction. It has Γ alone, Gaussian smearing of 0.08 eV, whose free energy it follows, and the PAW files Cl, H, Hf_pv and O.", "search": "The kicked atoms are given one common velocity, and the rest start still, at 0 K. Velocity Verlet moves them on VASP's forces, with no thermostat and a time step that keeps each move under about 0.1 Å. As bonds stretch, the electrons are solved again from spin-polarised starts, and a lower state is taken. A trial near the threshold then goes back to about where that state became the lower. The energy that it still gains is added to the outward motion of the kicked atoms and their ligands. A trial ends once the leading atom has turned back, or has come clear, with whatever it carries, by 2.5 Å more than the covalent radii's sum and at least 4 Å, or by 0.8 Å less once it's over the whole slab and pulled by under 0.2 eV/Å. One that does neither in 1.6 ps or 700 steps, or that nears the slab's next image, counts as not leaving. One that is clear counts as leaving if it has energy to spare. That is its kinetic energy along the normal, less the binding that remains and the numerical drift of the total energy, of which a hot molecule, or one with atoms that weren't kicked, is charged only its rise's share. The binding comes from the slab and the fragment calculated apart, each neutral and as it stands. Kicks are tried until one that takes it off and one that doesn't lie within 6%. That assumes that a stronger kick never does less, which can fail where the atom runs into others or can take them with it. Where that seemed likely, a weaker kick was tried too.", "limits": "This is one site and one direction, and counts only the first flight. What leaves is taken to be neutral, and the electrons stay in their lowest state that was found. Their total spin is free to change, which a real flight may be too quick for, and would then cost more. There are no vibrations, which would spread the threshold, and no spin–orbit coupling, which would lower it for a heavy open-shell atom. It isn't the ion energy at which sputtering begins, since an ion passes on only part of its energy, and that has to be turned outwards.", "check_against_measurements": "Three thresholds in r²SCAN were checked against electron-beam damage. A threshold's largest part is the energy to free an atom, which was checked by 24 elements' cohesive energies, without zero-point or spin–orbit terms. In r²SCAN those are a mean of 0.36 eV (6%) off, and the differences between elements 0.51 eV (25%), of which 94% have the right sign. The three thresholds meet the marks that were set beforehand, and those differences miss theirs, of 20%. Neither check has a surface of this sort, so it's unchecked.", "slab": "Hf₂₈Cl₉H₁₅O₅₉, over 119 Å². The slab was cut from a glass that the learned potential PET-MAD-S 1.6 quenched from the melt, and that r²SCAN+rVV10 relaxed to zero stress. Its lower part is held, and carries three split water molecules. That potential placed the water, and annealed the slab, and r²SCAN+rVV10 then chose among several forms. Of the surface before its modification: This is one patch of 1.2 nm² of one glass, whose sites differ from each other and from other patches'. The modified layer is the lowest, in r²SCAN+rVV10 in our DFT code, of those that learned potentials proposed after 11,288 trial structures. A plasma leaves a layer that is less ordered, and often thicker. Its lattice is r²SCAN+rVV10's, from our DFT code. Its free atoms were relaxed in r²SCAN in VASP, to a largest force of 0.04 eV/Å.", "threshold_in_r²SCAN": {"eV": 0.645, "between_eV": [0.636, 0.671], "found": "where the spare energy vanishes, by interpolation", "the_O_leaves_just_above_it_as": "H₂O", "ratio_to_the_frozen_removal_energy": 0.93}, "the_kicked_atoms": {"about": "In r²SCAN, before the kick. Bonds are judged by distance, up to 1.25 times the covalent radii's sum, but none is counted between a compound's cations, and only one for an H on a non-metal. Bader's charges scatter by about 0.1 e between like atoms.", "kicked_mass_Da": 18.0, "depth_of_the_O_under_the_highest_atom_Å": 0.14, "bonds_to_the_rest_Å": "none", "bonds_within_the_group_Å": {"O–H": [0.97, 0.97]}, "nearest_contact": "O–H, at 1.58 Å. With no bond by that rule, it may still be held by its charge or by hydrogen bonds.", "Bader_charges_e": {"the_kicked_O": -1.32, "the_whole_group": 0.03}, "the_slab's_gap_on_these_k_points_eV": 3.57}, "frozen_removal_energy": {"about": "The energy to take the kicked atoms far away with every atom frozen, theirs and the slab's, as single points on the r²SCAN structure. The slab and the free atoms are each neutral, and each the lowest that a few starting spins led to. The other methods start from r²SCAN's electronic states, and only rVV10 has long-range dispersion. Nothing relaxes, so it's more than a desorption energy.", "eV": {"r²SCAN": 0.69, "r²SCAN+rVV10": 0.77, "PBEsol": 0.74, "RPBE": 0.42, "HSE06": 0.62}, "the_methods": "agree that it costs energy", "spread_eV": 0.35, "spread_%_of_r²SCAN's": 50.6, "moments_in_r²SCAN_μB": {"free H₂O": 0, "the slab that is left": 0.0}}, "trials_in_r²SCAN": [{"kick_eV": 0.636, "outcome": "H₂O comes clear, but would fall back", "after_fs": 112, "steps_calculated": 75, "highest_rise_of_the_group's_centre_Å": 2.0, "binding_that_remains_eV": 0.08, "spare_eV": -0.01, "drift_of_the_total_energy_%_of_the_kick": 11.5}, {"kick_eV": 0.671, "outcome": "H₂O leaves", "after_fs": 105, "steps_calculated": 70, "highest_rise_of_the_group's_centre_Å": 2.0, "binding_that_remains_eV": 0.09, "spare_eV": 0.02, "drift_of_the_total_energy_%_of_the_kick": 11.5}, {"kick_eV": 0.7638, "outcome": "H₂O leaves", "after_fs": 93, "steps_calculated": 62, "highest_rise_of_the_group's_centre_Å": 2.03, "binding_that_remains_eV": 0.09, "spare_eV": 0.11, "drift_of_the_total_energy_%_of_the_kick": 10.5}, {"kick_eV": 1.273, "outcome": "H₂O leaves", "after_fs": 64, "steps_calculated": 43, "highest_rise_of_the_group's_centre_Å": 2.08, "binding_that_remains_eV": 0.09, "spare_eV": 0.63, "drift_of_the_total_energy_%_of_the_kick": 7.1}], "the_slowest_flight_that_left": {"about": "In r²SCAN, after the kick of 0.671 eV. The rise, the kinetic energy and the pull are along the normal, for the centre of mass of the kicked atoms with any ligands that hung on them, less any that have broken away. Their moment is that within the PAW spheres, which hold only part of it.", "columns": ["fs", "rise_Å", "kinetic_energy_eV", "the_cell's_potential_energy_eV", "pull_back_eV_per_Å", "moment_μB"], "rows": [[20.8, 0.53, 0.52, 0.16, 0.4, 0.0], [43.3, 1.01, 0.35, 0.32, 0.29, 0.0], [71.8, 1.51, 0.24, 0.45, 0.17, 0.0], [104.8, 2.0, 0.5, 0.04, 0.0]], "hardest_pull_eV_per_Å": 0.43, "at_a_rise_of_Å": 0.42, "as_H₂O_comes_clear": {"angle_from_the_normal_deg": 16, "kinetic_energy_of_its_sideways_motion_eV": 0.01, "kinetic_energy_of_its_rotation_and_vibration_eV": 0.0, "kinetic_energy_of_the_slab_eV": 0.04, "largest_move_of_an_atom_of_the_slab_Å": 0.34}}, "tests_of_the_method": {"The frozen removal energy in r²SCAN on a shifted 2×2 mesh": {"eV": 0.7, "difference_eV": 0.0, "difference_%": 0.1}}, "structure": {"about": "In Å, with atoms counted from 0.", "cell": [[11.045, 0.0, 0.0], [-0.301, 10.819, 0.0], [0.0, 0.0, 28.3]], "symbols": ["O", "O", "O", "Hf", "Hf", "O", "O", "O", "Hf", "O", "Hf", "Hf", "O", "O", "O", "O", "O", "Hf", "O", "Hf", "Hf", "O", "O", "O", "O", "O", "O", "Hf", "O", "O", "Hf", "O", "Hf", "Hf", "O", "Hf", "O", "O", "O", "Hf", "O", "H", "H", "O", "H", "H", "O", "H", "H", "O", "Hf", "O", "O", "O", "O", "O", "Hf", "Hf", "O", "O", "Hf", "O", "O", "Hf", "O", "O", "O", "O", "Hf", "O", "Hf", "O", "Hf", "O", "O", "O", "O", "Hf", "O", "Hf", "O", "Hf", "Hf", "O", "O", "O", "Hf", "O", "O", "O", "Hf", "Cl", "H", "H", "H", "H", "H", "Cl", "Cl", "H", "H", "Cl", "Cl", "Cl", "Cl", "O", "O", "H", "Cl", "Cl", "H"], "positions": [[4.261, 1.958, 4.916], [9.528, 8.735, 4.066], [10.165, 4.413, 4.75], [1.026, 4.792, 4.981], [-0.088, 9.996, 4.558], [4.146, 7.474, 2.655], [6.901, 8.256, 4.61], [1.971, 3.436, 3.627], [3.057, 7.979, 4.209], [5.046, 4.194, 6.951], [2.333, 1.742, 4.914], [5.618, 2.347, 6.356], [9.872, 0.572, 5.287], [7.57, 2.533, 5.751], [1.544, 9.102, 3.87], [0.983, 5.385, 6.872], [2.018, 6.307, 4.3], [8.725, 8.243, 5.782], [9.403, 6.454, 6.39], [8.717, 4.309, 6.109], [5.617, 9.168, 6.042], [10.53, 9.066, 6.431], [4.279, 2.08, 8.061], [5.564, 0.263, 6.567], [1.72, 0.124, 5.932], [3.958, 7.954, 6.117], [6.887, 7.56, 6.973], [8.797, 1.012, 6.78], [7.66, 9.826, 6.836], [9.74, 2.813, 7.216], [-0.152, 6.857, 7.828], [7.726, 4.499, 7.956], [0.732, 10.249, 7.7], [0.517, 3.438, 7.92], [1.548, 3.061, 6.13], [6.206, 5.764, 7.69], [1.466, 8.172, 7.661], [6.846, 1.814, 8.203], [5.192, 9.052, 8.168], [3.387, 7.977, 8.179], [6.962, 5.309, 5.578], [6.879, 6.044, 4.958], [6.892, 8.544, 3.691], [1.034, 0.885, 3.479], [0.503, 1.544, 3.021], [2.618, 3.776, 3.006], [4.565, 9.685, 4.312], [4.377, 10.627, 4.22], [3.936, 6.808, 2.0], [4.187, 6.17, 8.319], [4.059, 3.956, 8.812], [9.396, 8.103, 8.762], [9.97, 0.174, 8.24], [10.346, 5.063, 8.682], [5.802, 4.402, 9.575], [2.788, 10.212, 8.537], [5.243, 0.342, 8.643], [7.349, 8.726, 8.766], [0.981, 1.477, 8.334], [3.888, 2.827, 10.694], [7.419, 3.21, 9.584], [-0.003, 3.118, 10.2], [0.431, 6.894, 9.988], [5.345, 7.025, 14.264], [6.812, 6.866, 9.436], [0.44, 9.862, 9.727], [4.399, 0.257, 10.512], [6.708, 10.474, 9.588], [10.746, 1.06, 9.959], [8.256, 4.772, 10.707], [10.279, 5.062, 10.695], [8.839, 1.801, 10.233], [2.29, 10.19, 10.585], [2.081, 3.997, 9.13], [6.503, 2.035, 11.08], [7.945, 8.648, 10.858], [2.877, 8.178, 10.219], [10.042, 8.575, 10.669], [9.838, 4.077, 12.725], [7.482, 6.597, 11.289], [5.637, 2.037, 13.949], [7.606, 11.132, 11.285], [4.832, 1.577, 11.993], [9.576, 10.494, 11.272], [6.251, -0.049, 12.444], [0.994, 5.01, 11.743], [1.957, 3.251, 11.054], [9.476, 6.795, 11.554], [3.374, 5.378, 10.932], [0.834, 8.523, 12.003], [1.964, 6.772, 11.334], [5.258, 7.897, 11.941], [0.865, 8.879, 12.903], [9.288, 3.278, 12.914], [4.274, 5.33, 11.293], [5.194, 2.224, 14.836], [10.591, 4.051, 13.332], [2.816, 2.942, 13.418], [8.345, 12.226, 13.552], [6.125, -0.591, 13.234], [6.595, 1.835, 14.059], [7.746, 7.4, 14.015], [5.134, 9.07, 15.365], [2.838, 6.767, 13.835], [6.024, 4.983, 12.824], [1.583, 1.196, 11.003], [4.144, 13.287, 16.205], [3.212, 13.079, 16.053], [2.948, 10.447, 13.071], [5.249, 5.63, 16.158], [4.178, 14.248, 16.35]], "held_atoms": [0, 1, 2, 3, 4, 5, 6, 7, 8, 9, 10, 11, 12, 13, 14, 15, 16, 17, 18, 19, 20, 21, 22, 23, 24, 25, 26, 27, 28, 29, 30, 31, 32, 33, 34, 35, 36, 37, 38, 39, 40, 41, 42, 43, 44, 45, 46, 47, 48], "kicked_atoms": [106, 107, 110], "direction_of_the_kick": [0, 0, 1], "moves_of_over_0.2_Å_by_the_end_of_the_trial_at_0.671_eV": {"H 95": [-0.02, 0.32, -0.13], "O 106": [0.21, -0.09, 1.96], "H 107": [0.54, -0.26, 2.75], "H 110": [0.15, -0.1, 1.97]}}, "run_times": ["r²SCAN relaxation in VASP (111 atoms): 501 s on 32 vCPUs (AMD EPYC).", "single point in VASP (r²SCAN), 8 runs (108 to 111 atoms): 80 to 343 s each on 32 vCPUs (AMD EPYC, Intel Xeon).", "single points of a free atom or molecule in VASP, in several spin states (r²SCAN), 5 runs (3 atoms): 29 to 53 s each on 16 vCPUs (AMD EPYC, Intel Xeon).", "a leg of a r²SCAN trajectory in VASP, 4 runs (111 atoms): 1,264 to 2,349 s each on 32 vCPUs (AMD EPYC, Intel Xeon).", "single points in VASP (r²SCAN, r²SCAN+rVV10, PBEsol, RPBE), 2 runs (108 to 111 atoms): 168 to 258 s each on 32 vCPUs (AMD EPYC, Intel Xeon).", "single points of a free atom or molecule in VASP, in several spin states (r²SCAN, r²SCAN+rVV10, PBEsol, RPBE) (3 atoms): 55 s on 16 vCPUs (Intel Xeon).", "r²SCAN single point in VASP, with Bader's charges by critic2 (111 atoms): 115 s on 32 vCPUs (Intel Xeon).", "single points in VASP (r²SCAN, HSE06), 2 runs (108 to 111 atoms): 765 to 807 s each on 32 vCPUs (AMD EPYC).", "single points of a free atom or molecule in VASP, in several spin states (r²SCAN, HSE06) (3 atoms): 53 s on 16 vCPUs (Intel Xeon)."]}